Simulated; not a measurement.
{"formula": "CaCu3Sn4O12", "space_group": "Im-3", "property": "surface energy and band edges", "of": {"face": "(2 1 1)", "terminations": ["O, with O at 0.32 Å and CaCuSn2 at 0.43 Å beneath it as cut", "O, with O at 0.43 Å and O at 0.72 Å beneath it as cut"]}, "method": {"name": "r²SCAN on a slab, with HSE06 for the band edges that are marked so", "program": "dft"}, "notes": ["The cut breaks 11.1 Sn–O (2.06 Å), 5.6 Ca–O (2.70 Å) and 5.6 Cu–O (1.97 Å) bonds per nm², for the two new faces together.", "The slab's two sides differ, so its energy and stress are their means, and any pair of numbers is in the order of the terminations.", "The slab is bare and stoichiometric. A learned potential (PET-OMat) chose its cut and starting positions, from which r²SCAN relaxed it, with its middle held.", "The values leave out spin–orbit coupling.", "The remaining notes are on the crystal's structure and ground state.", "r²SCAN can choose the wrong magnetic order, or give one to a crystal that really has none."], "caution": "Some of these results are doubtful; see the notes after them.", "structure": {"cell": {"a": 7.664}, "sites": [["Ca", "2a", 0, 0, 0], ["Cu", "6b", 0, 0.5, 0.5], ["Sn", "8c", 0.25, 0.25, 0.25], ["O", "24g", 0, 0.1707, 0.3075]], "relaxed_in": "r²SCAN", "starting_structure": "a calculated one from the Materials Project", "slab": {"atoms": 120, "thickness_A": 18.8, "surface_cell": {"a": 6.64, "b": 10.84, "gamma": 90.0}}}, "values": {"mean_surface_energy_J_per_m2": null, "ionisation_energy_eV": null, "electron_affinity_eV": null}, "ground_state": {"method": "r²SCAN", "program": "dft", "energy_above_hull_meV_per_atom": 34, "magnetic_order": "ferromagnetic"}, "notes_on_the_results": {"notes": ["The slab, or the cell that it's set against, may not have kept the crystal's state of spins and orbitals, since the slab has under a quarter of that cell's gap. So its figures are unreliable, and none is given as a value.", "The remaining notes are on the crystal's structure and ground state.", "Without a U, the gap in r²SCAN of a compound with moments on an open d shell can be several times too narrow."], "on_the_method": {"known_error": "None applies, since it gives no value."}}, "run_times": {"this_property": ["The learned potential PET-OMat, first guess at the structure, which DFT may not use (20 atoms): 10 s on 4 vCPUs (AMD EPYC).", "The learned potential PET-OMat, screening and relaxations of candidate slabs, 4 runs: from 97 s (at most 96 atoms, 1 face) to 12 min (at most 200 atoms, 5 faces) on 16 vCPUs, summing to 18 min.", "r²SCAN single point, 17 runs (spin-polarised): from 26 s (40 atoms, 9 k-points, cell with vacuum) to 13 min (80 atoms, 45 k-points, cell with vacuum) on 16 vCPUs (AMD EPYC), summing to 57 min.", "r²SCAN single point, 5 runs (20 atoms, spin-polarised): from 26 s (64 k-points) to 83 s (175 k-points) on 4 vCPUs (AMD EPYC), summing to 4.0 min.", "r²SCAN single point, 3 runs (120 atoms, 45 k-points, spin-polarised, cell with vacuum): 14 to 16 min each on 32 vCPUs (AMD EPYC), summing to 45 min.", "r²SCAN relaxation in a fixed cell, 6 runs (spin-polarised, cell with vacuum): from 64 s (40 atoms, 9 k-points, 8 steps) to 14 min (80 atoms, 24 k-points, 9 steps) on 16 vCPUs (AMD EPYC), summing to 25 min.", "r²SCAN relaxation in a fixed cell (120 atoms, 24 k-points, spin-polarised, cell with vacuum, 14 steps): 19 min on 32 vCPUs (AMD EPYC).", "r²SCAN single point with band energies, 2 runs (spin-polarised, cell with vacuum): 2.3 min (60 atoms, 25 k-points, bands at 13 k-points) and 4.8 min (100 atoms, 16 k-points, bands at 16 k-points) on 16 vCPUs (AMD EPYC).", "r²SCAN single point with band energies (20 atoms, 32 k-points, bands at 1 k-point, spin-polarised): 11 s on 4 vCPUs (AMD EPYC).", "r²SCAN single point with band energies (120 atoms, 45 k-points, bands at 17 k-points, spin-polarised, cell with vacuum): 18 min on 32 vCPUs (AMD EPYC).", "HSE06 single point (20 atoms, 32 k-points, spin-polarised): 65 s on 16 vCPUs (Intel Xeon).", "HSE06 single point, 2 runs (9 k-points, spin-polarised, cell with vacuum): 3.1 min (40 atoms) and 8.1 min (60 atoms) on 16 vCPUs (AMD EPYC).", "HSE06 single point (80 atoms, 8 k-points, spin-polarised, cell with vacuum): 11 min on 32 vCPUs (AMD EPYC).", "Together these used 81 vCPU-hours.", "These runs were for 5 cuts of its faces together."]}}